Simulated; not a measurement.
{"material": "amorphous Zr₆₈Ta₂₂Al₁₀ oxide", "family": "amorphous high-κ oxides", "design": {"base": "Zr", "second": "Al", "second_percent": 10, "third": "Ta", "third_percent": 22, "fourth": null, "fourth_percent": 0, "nitrogen": 0}, "nominal_atomic_percent": {"Al": 3.27, "O": 67.32, "Ta": 7.19, "Zr": 22.22}, "method": "One cell of this glass, which learned potentials quenched from the melt and DFT then relaxed. One cell's values scatter about the glass's. Springs kept the hot anions from pairing. So fast a quench leaves more disorder than a real glass has, and the composition may really crystallise or unmix. VASP then calculated the cells in r²SCAN+rVV10 at one k-point, without spin. A cell counts as relaxed if no force is over 0.15 eV/Å. A learned potential proposes how the ions follow a strain or a field, and directions in which it slides are pinned. That can leave one cell's modulus a fifth too high. The moduli are Voigt's averages, an upper bound. Neighbours are counted within 1.32 times the cation's usual distance to its three nearest anions, and their means are over the cations. The mean bond length averages each kind of bond's median. The formation energy is from the elements' crystals and molecules, whose runs had their own cutoff and k-meshes, with no correction. The electrons' responses are plain r²SCAN's. The spectrum is of independent electrons on a finer mesh, with the empty bands raised by HSE06's shift. Tauc's line is fitted where α is 30,000 to 200,000 per cm, and no gap is given where it ends well below the cells' lowest transitions. The index is at 633 nm, from ε∞ in a finite field, with that spectrum's dispersion.", "check_against_measurements": {"summary": "Against measurements on dense films and bulk glasses of oxides and oxynitrides, this method's mean error, and its root-mean-square error in a change, were: density 1% low and 5% (45 cases); Young's modulus 18% low and 21% (29 cases); index 1% high and 3% (34 cases); dielectric constant κ 3% low and 37% (76 cases); Tauc gap 13% low and 23% (31 cases, and 1 with no value). Over amorphous materials of all sorts, they were 1% high and 2% for 50 bond lengths, and 1% high and 13% for 53 coordination numbers. No formation energy or thermal conductivity was compared.", "properties": {"density": {"bar": "met", "least_change_taken_as_resolved": "12%"}, "Young's modulus": {"bar": "missed, with an error in a change of 21% (23% among films), against a bar of 11% and 64% for predicting no change", "least_change_taken_as_resolved": "26%"}, "refractive index": {"bar": "missed, with an error in a change of 4.1% among films, against a bar of 3.5% and 19% for predicting no change", "least_change_taken_as_resolved": "7%"}, "dielectric constant κ": {"bar": "missed, with an error in a change of 37% (45% among films), against a bar of 15% and 90% for predicting no change", "least_change_taken_as_resolved": "57%"}, "Tauc gap": {"bar": "missed, with an error in a change of 23%, against a bar of 9% and 39% for predicting no change", "least_change_taken_as_resolved": "26%"}, "mean bond length": {"bar": "missed, with an error in a change of 2.7% among films, against a bar of 2% and 22% for predicting no change", "least_change_taken_as_resolved": "4%"}, "mean coordination number": {"bar": "missed, with an error in a change of 13% (15% among films), against a bar of 10% and 69% for predicting no change", "least_change_taken_as_resolved": "17%"}}}, "known_limit": "In the comparison with measurements, five of nine films with much La or Zr had a calculated κ of 1.6 to 1.8 times the measured one, though two of LaLuO₃ had a third too little. So a rise in κ that comes from adding either may not be real.", "atoms_in_the_cell": {"Al": 3, "O": 66, "Ta": 7, "Zr": 22}, "density_g_per_cm3": 5.994, "youngs_modulus_gpa": 135.163, "mean_coordination": 6.312, "mean_bond_length_angstrom": 2.092, "formation_energy_ev_per_atom": -3.474, "static_dielectric_constant": 21.061, "refractive_index": 2.144, "tauc_gap_ev": 4.825, "bulk_modulus_gpa": 121.175, "shear_modulus_gpa": 51.428, "electronic_dielectric_constant": 4.434, "hse06_gap_between_levels_at_gamma_ev": 4.795, "failures": [], "structure_from_the_learned_potential": {"cubic_cell_side_angstrom": 10.709, "positions_angstrom": {"Al": [[4.393, 0.942, 0.357], [9.712, 7.444, 8.716], [8.931, 3.753, 3.691]], "O": [[4.568, 5.121, 0.413], [0.263, 8.813, 4.117], [5.958, 5.422, 2.618], [6.857, 9.884, 9.976], [9.235, 9.065, 9.461], [9.774, 1.078, 8.084], [1.917, 1.873, 3.469], [2.813, 2.368, 8.709], [8.281, 6.109, 1.679], [5.823, 7.833, 4.688], [1.723, 0.11, 8.204], [4.749, 2.147, 3.525], [4.19, 2.703, 0.39], [5.51, 10.637, 5.446], [6.872, 3.695, 0.616], [9.936, 3.02, 2.378], [4.654, 9.801, 0.605], [9.262, 3.675, 10.424], [2.009, 9.158, 5.82], [2.906, 8.64, 9.545], [9.823, 6.602, 10.284], [3.446, 7.528, 1.541], [1.224, 3.076, 0.056], [0.519, 3.458, 8.167], [2.5, 0.626, 0.669], [3.266, 4.128, 2.819], [5.705, 7.358, 9.781], [2.31, 5.106, 9.046], [5.836, 9.954, 3.127], [0.715, 6.424, 3.12], [7.792, 1.584, 9.941], [10.383, 0.508, 5.242], [3.12, 6.934, 4.039], [4.595, 0.609, 9.255], [6.962, 2.394, 5.721], [7.457, 2.882, 3.061], [8.629, 5.431, 4.264], [2.893, 9.667, 3.026], [6.067, 8.47, 7.404], [0.319, 8.359, 7.953], [8.234, 8.392, 4.836], [7.951, 0.171, 4.871], [3.916, 9.737, 7.469], [6.159, 7.826, 1.851], [7.265, 5.394, 9.474], [5.997, 1.178, 1.396], [8.184, 0.374, 2.24], [9.514, 3.285, 5.301], [4.419, 2.304, 6.601], [4.858, 5.161, 7.828], [8.658, 8.492, 2.291], [0.235, 5.85, 5.777], [2.209, 4.085, 5.971], [1.084, 5.68, 0.848], [8.427, 6.938, 7.558], [8.47, 3.539, 7.675], [10.49, 5.74, 8.141], [2.318, 6.913, 6.99], [2.557, 1.069, 5.799], [7.714, 10.463, 7.311], [4.808, 4.256, 5.071], [10.238, 1.136, 0.15], [6.992, 5.283, 6.346], [0.22, 0.165, 2.659], [5.848, 3.115, 8.626], [0.641, 8.609, 0.951]], "Ta": [[3.481, 0.945, 7.597], [6.713, 9.308, 5.781], [8.444, 10.629, 9.017], [2.058, 8.818, 7.734], [5.79, 3.724, 6.485], [7.594, 3.479, 9.348], [1.501, 5.153, 7.282]], "Zr": [[6.434, 6.055, 0.636], [4.964, 9.227, 9.23], [6.403, 6.535, 7.98], [9.07, 5.192, 6.421], [0.221, 4.766, 9.995], [3.23, 2.844, 4.739], [0.926, 1.799, 1.668], [1.514, 10.681, 4.379], [10.196, 7.099, 1.492], [9.354, 9.917, 3.652], [0.764, 1.751, 9.196], [7.462, 6.927, 3.445], [4.439, 8.342, 3.187], [2.513, 5.864, 2.254], [2.446, 9.273, 0.895], [4.007, 3.998, 9.487], [8.953, 1.549, 6.208], [5.199, 3.572, 2.02], [8.38, 2.22, 1.207], [6.41, 1.107, 3.776], [6.767, 9.8, 1.33], [1.34, 7.331, 4.906]]}}, "structure_relaxed_by_dft": {"cubic_cell_side_angstrom": 10.69, "positions_angstrom": {"Al": [[4.393, 0.944, 0.36], [9.698, 7.429, 8.696], [8.92, 3.753, 3.674]], "O": [[4.524, 5.128, 0.451], [0.26, 8.787, 4.123], [5.941, 5.425, 2.63], [6.865, 9.868, 9.987], [9.225, 9.029, 9.448], [9.769, 1.088, 8.079], [1.918, 1.847, 3.447], [2.827, 2.372, 8.678], [8.251, 6.107, 1.665], [5.79, 7.822, 4.71], [1.739, 0.103, 8.186], [4.736, 2.123, 3.522], [4.186, 2.699, 0.406], [5.49, 10.649, 5.474], [6.849, 3.696, 0.608], [9.911, 3.007, 2.367], [4.652, 9.798, 0.631], [9.245, 3.648, 10.393], [2.035, 9.13, 5.801], [2.903, 8.627, 9.533], [9.813, 6.583, 10.262], [3.445, 7.532, 1.523], [1.222, 3.057, 0.049], [0.539, 3.45, 8.121], [2.485, 0.625, 0.636], [3.251, 4.101, 2.816], [5.683, 7.349, 9.766], [2.309, 5.099, 9.048], [5.85, 9.935, 3.162], [0.732, 6.415, 3.109], [7.755, 1.589, 9.915], [10.365, 0.52, 5.23], [3.135, 6.904, 4.011], [4.6, 0.61, 9.244], [6.944, 2.389, 5.698], [7.433, 2.904, 3.051], [8.631, 5.431, 4.242], [2.884, 9.657, 3.019], [6.07, 8.476, 7.414], [0.309, 8.335, 7.905], [8.207, 8.373, 4.836], [7.936, 0.158, 4.891], [3.918, 9.708, 7.46], [6.138, 7.815, 1.857], [7.247, 5.402, 9.459], [6.001, 1.186, 1.404], [8.172, 0.392, 2.26], [9.486, 3.279, 5.282], [4.412, 2.321, 6.575], [4.848, 5.149, 7.789], [8.63, 8.487, 2.284], [0.246, 5.829, 5.767], [2.217, 4.096, 5.927], [1.07, 5.649, 0.858], [8.412, 6.932, 7.54], [8.439, 3.54, 7.654], [10.469, 5.719, 8.124], [2.331, 6.895, 7.001], [2.538, 1.075, 5.798], [7.711, 10.465, 7.323], [4.814, 4.26, 5.018], [10.204, 1.107, 0.125], [6.984, 5.295, 6.311], [0.217, 0.146, 2.647], [5.821, 3.114, 8.62], [0.619, 8.598, 0.929]], "Ta": [[3.496, 0.94, 7.566], [6.697, 9.303, 5.773], [8.453, 10.614, 9.03], [2.064, 8.777, 7.713], [5.77, 3.739, 6.456], [7.562, 3.483, 9.336], [1.495, 5.116, 7.274]], "Zr": [[6.399, 6.057, 0.636], [4.966, 9.219, 9.224], [6.393, 6.531, 7.954], [9.058, 5.18, 6.403], [0.213, 4.749, 9.983], [3.214, 2.836, 4.714], [0.915, 1.783, 1.667], [1.515, 10.647, 4.375], [10.171, 7.084, 1.494], [9.34, 9.897, 3.653], [0.778, 1.727, 9.177], [7.431, 6.906, 3.45], [4.433, 8.338, 3.186], [2.541, 5.847, 2.216], [2.431, 9.253, 0.882], [3.991, 3.99, 9.485], [8.938, 1.546, 6.212], [5.195, 3.565, 2.041], [8.342, 2.21, 1.2], [6.412, 1.123, 3.795], [6.766, 9.78, 1.356], [1.357, 7.301, 4.889]]}}, "run_times": ["melt and quench on the learned potential PET-MAD-S 1.6 (with VASP's single points, to correct its pressure), 6 runs (98 to 104 atoms): 6,258 to 6,857 s each on 4 vCPUs (AMD EPYC).", "r²SCAN+rVV10 relaxation in VASP, 6 runs (98 to 104 atoms): 348 to 903 s each on 16 vCPUs (AMD EPYC, Intel Xeon).", "r²SCAN response to a field in VASP, 4 runs (98 atoms): 909 to 2,154 s each on 16 vCPUs (AMD EPYC, Intel Xeon).", "r²SCAN+rVV10 force constants in VASP, 4 runs (98 atoms): 414 to 768 s each on 16 vCPUs (AMD EPYC).", "r²SCAN+rVV10 elastic constants in VASP, 5 runs (98 to 104 atoms): 974 to 1,705 s each on 16 vCPUs (AMD EPYC, Intel Xeon).", "HSE06 levels in VASP, 4 runs (98 atoms): 174 to 329 s each on 16 vCPUs (AMD EPYC, Intel Xeon).", "r²SCAN optical spectrum in VASP, 4 runs (98 atoms): 671 to 887 s each on 16 vCPUs (AMD EPYC, Intel Xeon).", "r²SCAN+rVV10 elastic constants in VASP, with no result: 906 s on 16 vCPUs (AMD EPYC)."]}